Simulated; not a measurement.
{"formula": "Sr3Te4O11", "space_group": "P-1", "property": "spin–orbit splittings at the band edges", "method": {"name": "r²SCAN with spin–orbit coupling", "program": "dft", "known_error": "In our tests on 11 semiconductors with no atom heavier than tellurium, r²SCAN's split-off energies were typically 5% under the measured ones (in Carrier and Wei, arXiv:cond-mat/0403409), while its gaps are usually too narrow, and its spin splittings have had only one test against measurement (Sakano et al., arXiv:1205.3005)."}, "notes": ["The bands, and so the gap, were made self-consistent with spin–orbit coupling, with no atom moved.", "The crystal has an inversion, which with time reversal keeps every level twofold, so no band's spins are split.", "Coordinates of k are in the reciprocal axes of the conventional cell.", "The remaining notes are on the crystal's structure and ground state.", "A measured crystal that otherwise matches it is reported with a distortion to a lower symmetry, which the calculated one lacks.", "The gap in r²SCAN is typically 20 to 30% too narrow, by our tests."], "values": {"r²SCAN_gap_without_the_coupling_eV": 3.62, "r²SCAN_gap_with_the_coupling_eV": 3.6, "valence_top_at": "near k = (0.19, −0.44, 0.27)", "conduction_bottom_at": "near k = (0, 0.29, −0.29)", "valence_spin_splitting_meV": 0, "valence_spin_splitting_coefficient_α_eV_Å": 0, "conduction_spin_splitting_meV": 0, "conduction_spin_splitting_coefficient_α_eV_Å": 0}, "structure": {"cell": {"a": 7.538, "b": 9.309, "c": 9.587, "alpha": 97.95, "beta": 109.67, "gamma": 101.84}, "sites": [["Sr", "2i", 0.1366, 0.4201, 0.1777], ["Sr", "2i", 0.2956, 0.5414, 0.6155], ["Sr", "2i", 0.3093, 0.0316, 0.1189], ["Te", "2i", 0.0138, 0.7521, 0.2735], ["Te", "2i", 0.077, 0.8592, 0.7005], ["Te", "2i", 0.4596, 0.1959, 0.547], ["Te", "2i", 0.4966, 0.6899, 0.0393], ["O", "2i", 0.0084, 0.9361, 0.8595], ["O", "2i", 0.026, 0.6489, 0.0988], ["O", "2i", 0.0474, 0.605, 0.3857], ["O", "2i", 0.1679, 0.2853, 0.4055], ["O", "2i", 0.1989, 0.7253, 0.7983], ["O", "2i", 0.2978, 0.3593, 0.8088], ["O", "2i", 0.3085, 0.8616, 0.333], ["O", "2i", 0.3967, 0.3185, 0.1101], ["O", "2i", 0.4296, 0.1014, 0.8945], ["O", "2i", 0.4395, 0.597, 0.3732], ["O", "2i", 0.4794, 0.8092, 0.6243]], "relaxed_in": "r²SCAN", "starting_structure": "a calculated one from the Alexandria database"}, "ground_state": {"method": "r²SCAN", "program": "dft", "energy_above_hull_meV_per_atom": 0, "magnetic_order": "none"}, "notes_on_the_results": {"notes": ["Without the coupling, neither edge is a threefold level that lies clear of the other bands, so no split-off energy is given."]}, "run_times": {"this_property": ["r²SCAN+SOC single point with band energies (36 atoms, 18 k-points, with a search for the band edges over many further k-points): 58 s on 16 vCPUs (Intel Xeon)."]}}